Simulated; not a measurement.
{"formula": "Sc6Zr3In", "space_group": "P2_1/m", "property": "orbital make-up of the electronic states", "method": {"name": "r²SCAN, with Löwdin's projections of the states", "program": "our DFT code", "known_error": "In our tests on 61 crystals, our DFT code and VASP agreed within 0.05 eV on a centre and 1 point on a share nine times in ten, but another choice of orbitals often changes a share by 10 to 60% of itself, and typically moves a centre by 0.1 eV, or by 0.3 for an early metal's d and 0.7 for a metal's p."}, "notes": ["Our DFT code projects the states on free atoms' orbitals, made orthogonal by Löwdin's method, and our own script averages over energy, so counts and shares are approximate.", "A shell's centre is the mean energy of the middle 80% of its filled states, over all its element's atoms, and its marks are the means around their 10% and 90% points. Its count includes its share of the bonds, so a formally empty shell has one too.", "Energies are from the Fermi level, and states are counted down to −17 eV. A shell may have gaps between its marks, so its centre is a mean and needn't be a level. Weight in a distant band can pull a mark far out, and the centre too.", "Densities of states are of both spins, and are converged to about 5%, except beside narrow peaks and in dips. Those at the Fermi level are averaged over about 0.1 eV, so beside a steep edge they take in its tail.", "The rest of the states lies in shells that aren't named, such as most elements' outer s, or in no orbital, as between the atoms. Most metals' empty p shells aren't projected on, so their neighbours' counts and shares take in part of that weight.", "The d shell of Sc is wide enough to take in part of the neighbours' states, so its weight in the filled states and at the Fermi level can be too high.", "These states are calculated without spin–orbit coupling, which would split In 5p."], "caution": "The crystal's structure or ground state is in some doubt; see the notes after the results.", "structure": {"cell": {"a": 10.174, "b": 3.202, "c": 15.353, "beta": 108.43}, "sites": [["Sc", "2e", 0.0373, 0.25, 0.0983], ["Sc", "2e", 0.1471, 0.25, 0.8006], ["Sc", "2e", 0.4322, 0.25, 0.389], ["Sc", "2e", 0.5584, 0.25, 0.1048], ["Sc", "2e", 0.6669, 0.25, 0.8161], ["Sc", "2e", 0.7484, 0.25, 0.5005], ["Zr", "2e", 0.2565, 0.25, 0.9975], ["Zr", "2e", 0.8547, 0.25, 0.6982], ["Zr", "2e", 0.9665, 0.25, 0.4004], ["In", "2e", 0.3513, 0.25, 0.6927]], "relaxed_in": "r²SCAN", "starting_structure": "a calculated one from the Alexandria database"}, "values": {"filled_shells": {"Sc 3d": {"electrons_per_atom": 1.8, "centre_eV": -0.96, "lower_mark_eV": -2.3, "upper_mark_eV": -0.2}, "Zr 4d": {"electrons_per_atom": 3.3, "centre_eV": -1.11, "lower_mark_eV": -2.2, "upper_mark_eV": -0.3}, "In 5s": {"electrons_per_atom": 1.3, "centre_eV": -5.63, "lower_mark_eV": -7.2, "upper_mark_eV": -2.4}, "In 5p": {"electrons_per_atom": 2.7, "centre_eV": -2.09, "lower_mark_eV": -4.8, "upper_mark_eV": -0.5}}, "states_at_the_fermi_level_per_eV_per_atom": 0.78, "mean_states_per_eV_per_atom_in_ranges_from_the_fermi_level": {"−1.5 to 0 eV": 1.2, "−0.3 to 0 eV": 1.1, "0 to 0.3 eV": 0.8, "0 to 1.5 eV": 1.2}, "shares_at_the_fermi_level_percent": {"Sc 3d": 55, "Zr 4d": 29, "In 5p": 3, "the rest": 13}, "states_at_the_fermi_level_per_eV_per_atom_of_its_element": {"Sc 3d": 0.71, "Zr 4d": 0.76, "In 5s": 0.03, "In 5p": 0.23}}, "ground_state": {"method": "r²SCAN", "program": "our DFT code", "energy_above_hull_meV_per_atom": 75, "magnetic_order": "ferromagnetic", "kind_of_order_is_decided_in_this_method": false}, "notes_on_the_results": {"notes": ["Within 1.5 eV of the Fermi level the density of states, per eV and atom and averaged over about 0.1 eV, is highest (1.69) at the upper end of that range. Within 1.5 eV of the Fermi level it is lowest (0.73) at +0.10 eV.", "The remaining notes are on the crystal's structure and ground state.", "The magnetic order is undecided, since the lowest states are too close to rank with confidence. DFT often gives a metal weak moments that the real one lacks, so this one's may not be real."]}, "run_times": {"this_property": ["Our DFT code, r²SCAN single point with density of states (20 atoms, 132 k-points, 700-point k-mesh for the density of states, spin-polarised): 8.3 min on 16 vCPUs (Intel Xeon)."]}}